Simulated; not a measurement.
{"material": "an amorphous solid of 57.7% PbO, 19.4% Bi₂O₃, 22.9% SiO₂ by moles", "nominal_atomic_percent": {"Bi": 13.8, "O": 57.52, "Pb": 20.54, "Si": 8.14}, "how_its_cells_were_made": "The learned potential PET-MAD-S 1.6 cooled 6 melts of about 101 atoms (starting temperature 3900 to 4400 K) at 86 to 97 K/ps, with its pressure corrected to DFT's, to 45% of their starting temperature, and then to 300 K in a few ps. VASP, in r²SCAN+rVV10 without spin, then relaxed each glass's atoms and volume at 0 K. Springs kept the hot anions from pairing. So fast a quench leaves more disorder than a real glass has, and the composition may really crystallise or unmix.", "cell": "Number 3 of 6. One cell's values scatter about the glass's.", "atoms_in_the_cell": {"Bi": 14, "O": 58, "Pb": 21, "Si": 8}, "structure": {"method": "A learned potential's quench, last relaxed in r²SCAN+rVV10 by our DFT code.", "cubic_cell_side_angstrom": 12.329, "positions_angstrom": {"Bi": [[4.2, 10.85, 7.45], [9.68, 0.79, 2.7], [5.56, 4.1, 6.03], [3.13, 12.06, 11.38], [0.42, 10.21, 1.9], [6.53, 4.32, 10.96], [5.9, 7.5, 8.76], [0.61, 1.51, 1.62], [10.04, 10.98, 7.38], [9.8, 9.59, 4.04], [9.59, 2.76, 12.07], [5.16, 1.62, 8.69], [1.06, 5.3, 6.12], [0.31, 8.55, 5.24]], "O": [[10.69, 9.13, 6.17], [1.92, 3.32, 0.59], [11.76, 10.43, 4.04], [4.24, 9.03, 8.5], [9.96, 8.97, 11.58], [1.29, 12.16, 12.15], [11.44, 7.14, 0.54], [9.59, 1.52, 10.39], [5.58, 11.91, 8.68], [6.83, 1.88, 9.91], [1.3, 6.28, 4.29], [8.59, 11.48, 3.32], [4.44, 3.3, 1.35], [3.16, 6.61, 9.82], [7.32, 3.67, 0.48], [8.79, 1.06, 0.79], [4.43, 2.66, 4.84], [10.07, 5.74, 8.47], [6.48, 6.23, 11.88], [2.7, 6.73, 6.97], [9.11, 2.93, 5.18], [8.85, 7.5, 1.12], [8.62, 4.4, 10.33], [2.84, 1.53, 3.21], [8.56, 10.6, 5.93], [3.84, 8.16, 4.97], [1.08, 8.93, 0.11], [4.05, 5.5, 5.05], [2.67, 12.11, 9.32], [5.33, 0.44, 3.5], [5.7, 10.56, 5.79], [1.11, 11.12, 7.42], [8.7, 7.08, 10.16], [5.38, 6.89, 6.8], [6.4, 2.19, 7.1], [7.27, 5.58, 8.47], [12.24, 6.85, 6.88], [11.72, 1.99, 12.2], [7.26, 8.81, 7.97], [11.13, 7.54, 4.14], [11.91, 2.92, 2.91], [9.06, 4.58, 3.0], [1.56, 6.28, 0.21], [1.18, 3.83, 9.73], [10.76, 9.33, 1.78], [0.19, 7.24, 10.49], [8.52, 0.24, 8.0], [3.53, 12.3, 5.25], [0.04, 0.42, 9.39], [6.98, 4.47, 4.56], [7.6, 2.3, 3.15], [11.41, 4.85, 5.21], [3.7, 1.79, 11.51], [3.78, 4.43, 11.37], [1.44, 1.44, 7.51], [10.91, 0.11, 6.22], [11.37, 12.24, 1.7], [1.55, 8.92, 3.21]], "Pb": [[6.38, 1.64, 1.43], [2.02, 8.15, 8.68], [3.01, 3.75, 3.11], [0.29, 4.42, 11.69], [11.33, 12.16, 11.4], [7.12, 8.79, 5.84], [11.47, 5.54, 2.97], [12.07, 2.54, 8.56], [7.9, 12.21, 10.09], [8.56, 2.46, 8.06], [10.05, 6.49, 6.21], [2.9, 7.25, 3.07], [11.3, 2.63, 5.07], [4.43, 10.61, 3.95], [3.74, 6.71, 11.93], [0.65, 12.15, 5.42], [7.37, 0.14, 5.32], [10.69, 8.06, 9.47], [7.6, 8.28, 11.65], [3.14, 4.52, 9.13], [7.33, 5.66, 1.84]], "Si": [[4.05, 1.16, 4.24], [10.24, 8.25, 0.67], [0.53, 7.47, 12.06], [3.45, 3.16, 0.05], [8.68, 5.68, 9.29], [8.23, 3.56, 3.98], [3.99, 6.88, 5.95], [1.3, 0.07, 8.41]]}}, "density": {"method": "The volume that VASP's r²SCAN+rVV10 gave after the learned potential's quench.", "known_error": "It was 4% from the measured density (root mean square) in 45 oxide glasses and dense films.", "g_per_cm3": 7.47}, "thermal_conductivity": {"method": "Calculated by the harmonic theory of Allen and Feldman, in r²SCAN+rVV10 without spin, by our plane-wave PAW DFT code. That relaxed the cell's atoms again at its volume, to 0.003 eV/Å, and found its force constants by perturbation theory, at 500 eV and Γ. They were interpolated to 4×4×4 wavevectors, with the long-ranged forces of the Born charges. A mode's diffusivity sums its couplings to the others by the heat flux, and we gave that sum's delta function a Gaussian's standard deviation of 0.74 meV, which is four spacings of the lower half of the modes. The modes have Bose–Einstein statistics, and the structure is frozen at every temperature. Anharmonicity, the long free paths of sound waves, any electrons' heat and a film's interfaces are left out.", "known_error": "It usually reads low, and it failed its check on films. For about 55 bulk oxide glasses at room temperature, it gave a median 0.8 of the measured value, and 0.65 to 1.1 for eight in ten. About a quarter of those were measured as diffusivities, which we multiplied by our own heat capacities. For 19 oxide and nitride films the median was 0.8 too, but that range was 0.5 to 1.6, and it predicted the changes between one laboratory's films no better than assuming none. In–Zn and In–Ga–Zn oxides read 0.45 to 0.75, and no oxide of Hf or Zr could be checked. Other temperatures are nearly unchecked, and the cold values can be much lower still, as Si₃N₄'s was at 100 K.", "cautions": ["Some of these results are doubtful; see the notes after them."], "at_300_k_w_per_m_k": 0.352, "along_x_y_and_z_at_300_k_w_per_m_k": [0.377, 0.346, 0.332], "by_temperature_w_per_m_k": {"100 K": 0.221, "150 K": 0.274, "200 K": 0.31, "250 K": 0.335, "300 K": 0.352, "400 K": 0.373, "500 K": 0.385, "600 K": 0.392}, "notes_on_the_results": {"cautions": ["In this cell, some interpolated modes away from Γ are imaginary, and are left out."]}}, "dielectric_response": {"method": "Perturbation theory in r²SCAN+rVV10 by our DFT code, on a shifted 2×2×2 mesh, with the ions' part from the harmonic modes at Γ. One soft mode can dominate that part in a cell.", "known_error": "These weren't themselves checked against measurements. In 356 oxide cells both constants were a median 2% above those of a method in VASP, whose static constant erred by about 25% against measured oxides. That one was 1.6 to 1.8 times too high for five of nine films with much La or Zr, and only 0.4 to 0.6 of the four highest measured constants, those of Nb₂O₅, SrTa₂O₆, LaLuO₃ and a bismuth borate.", "electronic_dielectric_constant": 4.54, "static_dielectric_constant": 23.4, "mean_born_charges_e": {"Bi": 3.62, "O": -2.35, "Pb": 2.85, "Si": 3.22}}, "run_times": ["r²SCAN+rVV10 relaxation, perturbation theory with a field and Allen–Feldman sums in our DFT code (101 atoms): 1,016 s on 16 vCPUs (AMD EPYC)."]}